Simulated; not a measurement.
{"formula": "C13H9ClN4OS", "space_group": "P-1", "property": "refractive index and optical absorption", "method": {"name": "r²SCAN+rVV10 by independent particles, moved to HSE06's gap, without excitons, local fields, phonons or spin–orbit coupling", "program": "dft", "known_error": "In our tests on three crystals of molecules or rare-gas atoms the refractive index was 6 to 9% too high, partly because their relaxed cells are denser than the measured ones."}, "notes": ["Local fields, which are strong in a molecule or a molecular ion, would lower the index most along its bonds, and can halve the birefringence, though they hardly changed a carbonate's.", "The onsets rest on HSE06's gap, which is too narrow in such crystals, and leave out excitons, which lower a real edge and so take back much of that error, or reverse it. In our two tests, that gap lay 0.3 and 0.4 eV above the measured edge of absorption.", "Coordinates of k are in the reciprocal axes of the conventional cell.", "The remaining notes are on the crystal's structure and ground state.", "In a crystal of molecules, the gap in r²SCAN+rVV10 was typically 35 to 45% narrower than by G₀W₀ in our tests."], "structure": {"cell": {"a": 6.167, "b": 7.824, "c": 13.912, "alpha": 85.85, "beta": 77.84, "gamma": 68.73}, "sites": [["C", "2i", 0.0399, 0.0628, 0.1293], ["C", "2i", 0.0388, 0.7202, 0.0101], ["C", "2i", 0.0541, 1.0102, 0.7851], ["C", "2i", 0.0578, 0.3952, 0.6298], ["C", "2i", 0.1179, 0.8083, 0.9219], ["C", "2i", 0.1615, 0.2289, 0.49], ["C", "2i", 0.195, 0.3425, 0.8693], ["C", "2i", 0.2887, 0.3893, 0.6233], ["C", "2i", 0.3618, 0.7611, 0.886], ["C", "2i", 0.3525, 0.4817, 0.6975], ["C", "2i", 0.3981, 0.2129, 0.4749], ["C", "2i", 0.4351, 0.8426, 0.7997], ["C", "2i", 0.4609, 0.2952, 0.544], ["H", "2i", 0.0815, 0.5322, 0.3097], ["H", "2i", 0.0633, 0.8903, 0.257], ["H", "2i", 0.2303, 0.0218, 0.1039], ["H", "2i", 0.2045, 0.6, 0.7319], ["H", "2i", 0.3571, 0.7123, 0.4631], ["H", "2i", 0.3766, 0.1926, 0.2308], ["H", "2i", 0.4896, 0.6608, 0.9235], ["H", "2i", 0.5013, 0.5246, 0.6642], ["H", "2i", 0.4746, 0.8619, 0.588], ["O", "2i", 0.1968, 0.2274, 0.9473], ["N", "2i", 0.0058, 0.6849, 0.4357], ["N", "2i", 0.0185, 0.5459, 0.1365], ["N", "2i", 0.1691, 0.5875, 0.0576], ["N", "2i", 0.2862, 0.9642, 0.7489], ["S", "2i", 0.4628, 0.3288, 0.7968], ["Cl", "2i", 0.0747, 0.1306, 0.4028]], "relaxed_in": "r²SCAN+rVV10", "starting_structure": "a measured one from the Crystallography Open Database"}, "values": {"refractive_index_at_long_wavelengths": 1.87, "electronic_permittivity": 3.51, "refractive_index_at_589_nm": 1.94, "refractive_index_at_589_nm_by_polarisation": {"at 18° from b": 1.76, "at 34° from a": 1.94, "at 44° from c": 2.11}, "birefringence_at_long_wavelengths": 0.29, "birefringence_at_589_nm": 0.352, "abbe_number": 16, "onset_of_direct_absorption_at_1_per_μm_eV": 3.79, "onset_above_band_gap_eV": 0.29, "onset_of_direct_absorption_at_10_per_μm_eV": 3.82, "direct_absorption_at_589_nm_per_μm": 0, "efficiency_of_an_ideal_solar_cell_0.5_μm_thick_by_direct_absorption_percent": 0.6}, "ground_state": {"method": "r²SCAN+rVV10", "program": "dft", "energy_above_hull_meV_per_atom": 325, "magnetic_order": "none"}, "notes_on_the_results": {"notes": ["Every transition is moved up by 0.79 eV, which makes the least direct gap 3.58 eV, as in HSE06. The band gap in HSE06 is 3.50 eV, and without phonons nothing is absorbed between the two.", "The transition across r²SCAN+rVV10's least direct gap, at the zone-boundary point k = (0.5, 0, 0), is forbidden or nearly so: its Kane energy 2|p|²/m is under 0.01 eV. The first transition at that point whose mean Kane energy is 1 eV or more lies 0.28 eV higher.", "Some polarisation reaches 1 per μm at 3.62 eV, and at 3.84 eV all of them do, a spread of 0.22 eV. The first polarisation lies at 37° from a and the last at 30° from a, 8° apart. In between, the strongest absorption falls back to 1.2 per μm, at 3.78 eV.", "Up to 11 eV, the mean ε₂, smoothed by 0.1 eV, has peaks of 4.3 at 3.9 eV, 4.4 at 5.1 eV and 3.2 at 6.2 eV.", "The remaining notes are on the crystal's structure and ground state.", "Its volume ends 7% smaller than in the measured structure from which it began. The calculation leaves out thermal and zero-point expansion."]}, "run_times": {"this_property": ["HSE06 single point with band energies (58 atoms, 18 k-points, bands at 6 k-points): 26 s on 32 vCPUs (AMD EPYC).", "r²SCAN+rVV10 single point with independent-particle optics (58 atoms, 32 k-points, 245 bands, k·p interpolation between the k-points): 77 s on 16 vCPUs (Intel Xeon).", "r²SCAN+rVV10 single point with independent-particle optics (58 atoms, 32 k-points, 1 k-point for the optics, 83 empty bands): 56 s on 16 vCPUs (Intel Xeon).", "Together these used 49 vCPU-minutes."]}}